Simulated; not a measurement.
{"formula": "In2GaAs3", "space_group": "I-4m2", "property": "Seebeck coefficient against doping and temperature", "of": {"carriers": "electrons"}, "method": {"name": "Boltzmann equation at a constant relaxation time, on HSE06's bands with spin–orbit coupling, as our own script fitted them to its levels and r²SCAN's", "program": "The DFT code and BoltzTraP2 26.3.1", "known_error": "In our tests on 16 doped crystals with gaps under 1 eV in r²SCAN, it missed 66 measured coefficients by 20 μV/K in the median, and nine in ten by under 70. Our checks add no k-points between the lines that a note describes, so a value can occasionally be off by several times what they show, above all where many bands cross near an edge, as in a supercell."}, "notes": ["Each mass is that of one parabolic band with as many electrons and the same conductivity or Seebeck coefficient. Those are of the electrons alone, and count the undoped crystal's own among them.", "The values without an axis are for grains of all orientations side by side.", "While one sign of carrier conducts, the coefficient depends on how the relaxation time changes with energy, and not on its length. The second set of values has scattering in proportion to the density of states, which in doped crystals missed measurements by more, nearly always falling short, and sometimes had the wrong sign.", "Doping only moves the Fermi level in the static crystal's bands, which is crude at 10²¹ per cm³. Phonon drag and polarons are left out, and whether the crystal can be so doped or so heated isn't calculated."], "caution": "Some of these results are doubtful; see the notes after them.", "values": {"net_doping_per_cm3": [1e+18, 1e+19, 1e+20, 1e+21], "seebeck_coefficient_microvolt_per_K": {"300 K": [-108, -35, null, null], "600 K": [-188, -71, null, null], "900 K": [-228, -106, null, null]}, "seebeck_coefficient_with_scattering_by_density_of_states_microvolt_per_K": {"300 K": [null, -5, null, null], "600 K": [-121, -15, null, null], "900 K": [-162, -32, null, null]}, "seebeck_coefficient_by_axis_microvolt_per_K": {"a": {"300 K": [-108, -34, null, null], "600 K": [-188, -70, null, null], "900 K": [-227, -106, null, null]}, "c": {"300 K": [null, -36, null, null], "600 K": [-189, -71, null, null], "900 K": [-228, -106, null, null]}}, "conductivity_over_relaxation_time_1e18_per_ohm_m_s": {"300 K": [0.58, 3.7, null, null], "600 K": [0.52, 3.5, null, null], "900 K": [0.5, 3.3, null, null]}, "conductivity_over_relaxation_time_by_axis_1e18_per_ohm_m_s": {"a": {"300 K": [0.61, 3.8, null, null], "600 K": [0.54, 3.7, null, null], "900 K": [0.52, 3.5, null, null]}, "c": {"300 K": [0.53, 3.4, null, null], "600 K": [0.47, 3.3, null, null], "900 K": [0.46, 3.1, null, null]}}, "undoped_seebeck_coefficient_microvolt_per_K": {"300 K": -683, "600 K": -338, "900 K": -219}, "undoped_seebeck_coefficient_with_scattering_by_density_of_states_microvolt_per_K": {"300 K": -819, "600 K": -391, "900 K": -248}, "undoped_seebeck_coefficient_by_axis_microvolt_per_K": {"a": {"300 K": -674, "600 K": -338, "900 K": -219}, "c": {"300 K": null, "600 K": -339, "900 K": -218}}, "undoped_conductivity_over_relaxation_time_1e18_per_ohm_m_s": {"300 K": null, "600 K": 0.021, "900 K": 0.19}, "undoped_conductivity_over_relaxation_time_by_axis_1e18_per_ohm_m_s": {"a": {"300 K": 5.9e-05, "600 K": 0.022, "900 K": 0.2}, "c": {"300 K": null, "600 K": 0.019, "900 K": 0.17}}, "undoped_carriers_of_each_sign_per_cm3": {"300 K": 74000000000000.0, "600 K": 3.4e+16, "900 K": 3.7e+17}, "fermi_level_above_the_conduction_band_bottom_eV": {"300 K": [0.08, 0.31, null, null], "600 K": [0.05, 0.29, null, null], "900 K": [0.0, 0.27, null, null]}, "conductivity_mass_in_electron_masses": {"300 K": [0.048, 0.077, null, null], "600 K": [0.055, 0.08, null, null], "900 K": [0.063, 0.085, null, null]}, "seebeck_mass_in_electron_masses": {"300 K": [0.04, 0.054, null, null], "600 K": [0.043, 0.056, null, null], "900 K": [0.048, 0.06, null, null]}, "highest_power_factor_over_relaxation_time_1e10_W_per_m_K2_s": {"300 K": 0.71, "600 K": 2.0, "900 K": 4.1}, "doping_at_that_power_factor_per_cm3": {"300 K": 6e+17, "600 K": 3e+18, "900 K": 3e+19}, "seebeck_coefficient_at_that_power_factor_microvolt_per_K": {"300 K": -138, "600 K": -130, "900 K": -72}, "with_a_coefficient_of_at_least_100_microvolt_per_K": {"highest_power_factor_over_relaxation_time_1e10_W_per_m_K2_s": {"900 K": 3.7}, "doping_at_that_power_factor_per_cm3": {"900 K": 9e+18}, "seebeck_coefficient_at_that_power_factor_microvolt_per_K": {"900 K": -113}}, "gap_of_these_bands_eV": 0.49}, "structure": {"cell": {"a": 4.19, "c": 17.892}, "sites": [["In", "4e", 0, 0, 0.3373], ["Ga", "2a", 0, 0, 0], ["As", "2c", 0, 0.5, 0.25], ["As", "4f", 0, 0.5, 0.5748]], "relaxed_in": "r²SCAN+rVV10", "starting_structure": "a calculated one from the Materials Project"}, "ground_state": {"method": "r²SCAN+rVV10", "program": "dft", "energy_above_hull_meV_per_atom": 21, "magnetic_order": "none"}, "notes_on_the_results": {"notes": ["The bands are r²SCAN's, corrected by a fit to HSE06's own levels at 53 k-points. Near the edges the fit misses a point that is left out of it by about 1 meV, on average.", "The bands have a gap of 0.49 eV, against a gap of 0.17 eV in r²SCAN with spin–orbit coupling. HSE06 was made self-consistent on a thin k-mesh, which can widen a narrow gap by about 0.05 eV.", "Within 0.3 eV of their bottom, the conduction bands have minima at Γ (one valley).", "The sums count the calculated bands' states within 1.2 eV of the band edges, with BoltzTraP2's limit on the Fermi function's argument (fd._FD_XMAX) set to 60. For the second set, our script finds the mean squared velocity at each energy in bins of 0.005 meV, on up to eight randomly shifted k-meshes.", "BoltzTraP2 interpolated the bands from 358 k-points that symmetry leaves distinct, and misses further points near the edges by about 1 meV. The crystal's lattice planes lie up to 8.9 Å apart, so each k-point near a band edge was put on a line of 12 across the zone, at right angles to those planes. As a check, the sums were repeated with lines of half as many, and with a Fourier series that is smoother from one line to the next, each time with other random shifts. That changes the given tables of Seebeck coefficients and conductivities by 5% or less, with a coefficient's size taken as at least 86 μV/K and at most 500. Any that it changes by over 5%, or doesn't give, is null, as is an axis's coefficient wherever its conductivity is. So is any mass or power factor that rests on one, or itself changes by over 10%, or whose best doping isn't settled.", "The undoped crystal's own electrons and holes change the coefficient by 10 μV/K or more up to 10¹⁸ per cm³ at 900 K, and the second set's often at heavier doping and lower temperature too. Those values hang on the gap, and on giving electrons and holes the same relaxation time.", "The undoped values hang on the gap, and the coefficient above all on the assumption that electrons and holes have the same relaxation time. At 300 and 600 K they hold only for a perfect crystal, since a real one's defects can outnumber so few carriers.", "A Seebeck coefficient is also null where the Fermi level would lie over 0.5 eV beyond the gap, which wasn't calculated.", "The highest power factor is sought among the dopings of 10¹⁷ to 10²¹ per cm³ that give the coefficient the carriers' own sign, and leave the Fermi level within 0.5 eV of the gap. At 900 K it is still rising at one of those limits. At 900 K its coefficient is under 100 μV/K in size, so the carriers' own conduction of heat would leave a poor thermoelectric.", "The remaining notes are on the crystal's structure and ground state.", "In r²SCAN+rVV10, a gap as narrow as this crystal's is often half the real one, or less."]}, "run_times": {"this_property": ["r²SCAN single point, 2 runs (6 atoms): 3 s (64 k-points) and 5 s (243 k-points) on 4 vCPUs (AMD EPYC).", "r²SCAN single point with band energies, 3 runs (6 atoms, 144 k-points): from 7 s (bands at 3 k-points) to 18 s (bands at 87 k-points) on 4 vCPUs (AMD EPYC), summing to 34 s.", "r²SCAN+SOC single point with band energies, 5 runs (6 atoms, 147 k-points): from 15 s (bands at 30 k-points) to 69 s (bands at 107 k-points) on 16 vCPUs, summing to 3.2 min.", "r²SCAN+SOC single point with band energies, 3 runs (6 atoms, 147 k-points): from 21 s (bands at 3 k-points) to 28 s (bands at 12 k-points) on 4 vCPUs (AMD EPYC), summing to 74 s.", "Gaussian-process model of a hybrid's correction to the bands, 3 runs: 1 to 2 s each on 4 vCPUs (AMD EPYC), summing to 5 s.", "HSE06+SOC single point with band energies, 2 runs (6 atoms, 25 k-points, light settings): 2.3 min (bands at 20 k-points) and 2.6 min (bands at 27 k-points) on 16 vCPUs (AMD EPYC).", "BoltzTraP2, band interpolation and Boltzmann transport, 3 runs (6 atoms, 10 bands): from 15 s to 31 s (both of those: 358 irreducible k-points) on 4 vCPUs (AMD EPYC), summing to 73 s.", "BoltzTraP2, band interpolation and search for valleys (6 atoms, 10 bands, 151 irreducible k-points): 15 s on 4 vCPUs (AMD EPYC).", "Together these used 2.4 vCPU-hours."]}}